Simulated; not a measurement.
{"formula": "LiEr2(SO4)2F3", "space_group": "Pbcn", "property": "elastic stiffness", "method": {"name": "r²SCAN, from the stresses under small strains with the atoms relaxed, at 0 K", "program": "our DFT code", "known_error": "In our tests of r²SCAN on semiconductors and insulators without moments, the bulk modulus was typically 6% from the measured one (167 crystals), and the shear modulus 4%, mostly too high (57)."}, "notes": ["The remaining notes are on the crystal's structure and ground state.", "Er is calculated as trivalent, with its 4f electrons held in the core, so their moment and levels are left out. Its PAW file is pslibrary's, regenerated with an added f projector that was set by agreement with VASP.", "The gap in r²SCAN is usually too narrow, but the 4f levels that are left out, above all Pr's and Tb's, can really lie inside a wide gap, and make the real one narrower still."], "caution": "Some of these results are doubtful; see the notes after them.", "values": {"bulk_modulus_GPa": null, "shear_modulus_GPa": null, "young_modulus_GPa": null, "poisson_ratio": null, "elastically_stable": null, "elastic_constants_GPa": null, "density_g_per_cm3": 5.26}, "structure": {"cell": {"a": 14.578, "b": 6.334, "c": 8.08}, "sites": [["Li", "4c", 0, 0.1278, 0.25], ["Er", "8d", 0.1005, 0.3927, 0.633], ["S", "8d", 0.164, 0.1053, 0.9928], ["O", "8d", 0.1094, 0.2405, 0.1076], ["O", "8d", 0.1129, 0.0952, 0.472], ["O", "8d", 0.1765, 0.2107, 0.8329], ["O", "8d", 0.2456, 0.4394, 0.5642], ["F", "4c", 0, 0.8257, 0.25], ["F", "8d", 0.0508, 0.4663, 0.3746]], "relaxed_in": "r²SCAN", "starting_structure": "a calculated one from the Materials Project"}, "ground_state": {"method": "r²SCAN", "program": "our DFT code", "energy_above_hull_meV_per_atom": 0, "magnetic_order_without_4f_moments": "none"}, "notes_on_the_results": {"notes": ["A strain of about 1% moves atoms by up to 0.33 Å, too far for the stresses to be taken as linear in it, so there are no reliable elastic constants. The crystal is very soft along that motion, or unstable. Atoms of the site Li move furthest, one of them roughly along [101], under the strain ε₁ = +1%, ε₄ = +1.5% (x along a and y in the plane of a and b).", "A linear fit to the stresses all the same gives, in GPa, C₁₁ = 126, C₁₂ = 50.1, C₁₃ = 47.7, C₂₂ = 169, C₂₃ = 62.3, C₃₃ = 161, C₄₄ = 46.5, C₅₅ = 38.4, C₆₆ = 45.0 (atoms relaxed under strains of about 1%, x along a and y in the plane of a and b). Hill's mean of those gives a bulk modulus of 85.2 GPa and a shear modulus of 45.4 GPa. These numbers may be far off, and don't count as results."]}, "run_times": {"this_property": ["Our DFT code, r²SCAN relaxation in a fixed cell for the elastic constants, 6 runs (64 atoms, 24 k-points): from 49 s to 1.8 min (both of those: 6 steps) on 16 vCPUs (Intel Xeon), summing to 7.9 min."]}}